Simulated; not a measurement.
{"material": "amorphous Ni₇₆Mo₁₄N₁₀", "nominal_atomic_percent": {"Mo": 14.0, "N": 10.0, "Ni": 76.0}, "how_its_cells_were_made": "The learned potential PET-MAD-S 1.6 cooled 6 melts of about 100 atoms (starting temperature 2400 to 2800 K) at 54 to 61 K/ps, with its pressure corrected to DFT's, to 45% of their starting temperature, and then to 300 K in a few ps. VASP, in r²SCAN at one k-point, with collinear spin from a ferromagnetic start, then relaxed each glass's atoms and volume at 0 K. Springs keep nitrogen atoms from pairing while a cell is hot, so a real melt might lose that nitrogen as gas. So fast a quench leaves more disorder than a real glass has, and the composition may really crystallise or unmix.", "cell": "Number 6 of 6. One cell's values scatter about the glass's.", "atoms_in_the_cell": {"Mo": 14, "N": 10, "Ni": 76}, "structure": {"method": "A learned potential's quench, relaxed in r²SCAN by VASP.", "cubic_cell_side_angstrom": 10.343, "positions_angstrom": {"Mo": [[8.74, 3.81, 9.57], [0.75, 5.75, 0.02], [9.62, 2.45, 1.74], [5.5, 9.33, 4.01], [1.73, 2.2, 8.51], [7.57, 5.32, 5.46], [2.49, 8.71, 0.74], [5.57, 7.92, 1.52], [7.47, 7.62, 8.01], [2.69, 1.06, 6.49], [10.02, 8.54, 4.7], [9.15, 10.11, 1.14], [3.52, 7.01, 4.83], [8.11, 2.36, 7.43]], "N": [[7.66, 3.37, 5.83], [9.8, 6.93, 0.87], [3.7, 7.23, 1.28], [0.68, 9.42, 1.16], [7.74, 0.46, 7.36], [10.1, 3.25, 3.53], [0.91, 5.76, 8.35], [3.64, 8.96, 4.39], [0.05, 4.03, 0.68], [9.99, 2.65, 8.2]], "Ni": [[7.16, 5.15, 8.01], [5.28, 4.93, 0.42], [0.18, 4.42, 4.9], [1.61, 6.04, 6.49], [7.08, 8.91, 10.08], [0.27, 2.0, 6.44], [7.21, 0.59, 4.5], [8.36, 4.13, 3.32], [9.38, 7.98, 9.73], [0.92, 0.24, 4.94], [4.42, 6.04, 2.63], [1.39, 2.37, 3.94], [3.81, 5.08, 6.32], [3.23, 2.18, 2.26], [3.08, 4.41, 1.44], [5.17, 1.27, 6.03], [5.25, 5.0, 4.53], [3.25, 6.28, 10.1], [7.41, 6.06, 10.17], [2.87, 0.87, 0.1], [3.56, 7.2, 7.59], [9.96, 1.52, 9.73], [2.08, 3.53, 6.07], [3.16, 0.51, 4.15], [0.18, 4.25, 7.41], [8.76, 6.57, 3.67], [5.43, 7.08, 9.5], [2.76, 4.74, 3.96], [4.07, 9.31, 6.22], [4.83, 9.79, 10.22], [3.94, 2.83, 4.72], [6.45, 0.58, 8.67], [1.34, 7.6, 8.57], [7.17, 3.62, 1.06], [5.24, 1.37, 3.28], [3.74, 3.18, 9.86], [2.85, 9.45, 8.49], [2.17, 6.55, 2.15], [8.98, 2.36, 4.79], [4.83, 5.08, 8.43], [9.63, 6.35, 5.96], [5.93, 3.72, 6.63], [5.7, 6.75, 6.43], [9.41, 0.39, 3.49], [9.34, 6.03, 8.38], [1.52, 2.78, 0.61], [6.25, 7.08, 3.98], [2.47, 4.7, 8.39], [7.81, 7.97, 5.57], [6.47, 10.2, 1.72], [1.97, 8.78, 3.55], [0.17, 7.92, 2.28], [0.85, 4.51, 2.49], [1.33, 0.53, 2.18], [9.03, 5.3, 1.42], [5.28, 1.8, 0.78], [7.47, 1.82, 2.54], [8.15, 7.59, 1.51], [3.95, 3.01, 7.43], [4.24, 1.02, 8.51], [6.13, 3.09, 9.09], [6.76, 5.59, 2.29], [0.73, 9.81, 9.65], [7.91, 8.93, 3.32], [0.75, 10.2, 7.42], [7.64, 1.46, 0.09], [1.73, 8.44, 6.14], [6.55, 9.71, 6.45], [9.71, 8.3, 7.24], [9.02, 0.08, 6.04], [3.98, 10.09, 2.03], [1.02, 6.55, 4.21], [5.14, 3.66, 2.51], [6.51, 2.93, 4.44], [5.23, 8.88, 8.14], [8.78, 10.03, 8.67]]}}, "density": {"method": "The volume that VASP's r²SCAN gave after the learned potential's quench.", "known_error": "Against 31 measured amorphous metals it was 3% high on average, and its root-mean-square error in a change was 9%.", "g_per_cm3": 8.92}}